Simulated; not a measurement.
{"formula": "ZnAlF5", "space_group": "C2/c", "property": "phonon spectrum", "method": {"name": "harmonic phonons by finite displacements in r²SCAN", "program": "Our DFT code for the forces and phonopy 4.13 for the dynamical matrices, with our own scripts for the force constants, their interpolation and the sums", "known_error": "In our tests of r²SCAN, 11 of 136 crystals with a measured structure had an imaginary mode, and in 7 crystals whose lowest mode was at 20i to 73i cm⁻¹, VASP's lay within 9 cm⁻¹ of it. Those tests had phonopy's usual interpolation, and not this one, which hasn't been tested against measurement. It's least sure for the softest sound waves, which it can make too stiff or too soft, above all in layers, chains or molecules."}, "notes": ["The force constants are from frozen waves at 6 distinct wavevectors, on a superlattice that is at least 10 Å across.", "The LO–TO splitting is from Born charges and ε∞ found by perturbation theory in our DFT code with r²SCAN.", "The optical frequencies at Γ are without the shift of the longitudinal modes.", "The zone's boundary is listed only where a wave doubles the cell.", "A negative frequency is an imaginary one.", "Wavevectors q are in the reciprocal axes of the conventional cell.", "The remaining notes are on the crystal's structure and ground state.", "The gap of a halide in r²SCAN is typically 25 to 35% too narrow, by our tests."], "caution": "Some of these results are doubtful; see the notes after them.", "values": {"has_imaginary_modes": true, "most_imaginary_frequency_cm-1": -33, "most_imaginary_at": "q = (1/2, 1/2, 0)", "highest_frequency_cm-1": 784, "optical_frequencies_at_gamma_cm-1": [28, 55, 62, 85, 94, 122, 144, 148, 166, 175, 210, 212, 223, 227, 231, 249, 269, 276, 295, 304, 313, 320, 331, 355, 370, 381, 412, 442, 454, 476, 542, 554, 561, 599, 625, 649, 659, 695, 697], "highest_longitudinal_frequency_at_gamma_cm-1": 784, "frequencies_at_zone_boundary_cm-1": {"q = (1/2, 1/2, 0)": [-33, 71, 77, 80, 88, 118, 119, 133, 135, 144, 159, 167, 188, 196, 208, 216, 226, 233, 237, 242, 268, 286, 295, 322, 327, 335, 349, 388, 398, 413, 438, 448, 456, 540, 582, 598, 610, 642, 644, 683, 698, 741], "q = (1, 0, 1/2)": [38, 38, 89, 89, 102, 102, 130, 130, 145, 145, 177, 177, 188, 188, 198, 198, 235, 235, 252, 252, 285, 285, 296, 296, 307, 307, 388, 388, 454, 454, 463, 463, 506, 506, 558, 558, 587, 587, 658, 658, 727, 727], "q = (0, 0, 1/2)": [42, 42, 80, 80, 96, 96, 103, 103, 138, 138, 140, 140, 167, 167, 207, 207, 244, 244, 288, 288, 301, 301, 309, 309, 319, 319, 375, 375, 427, 427, 466, 466, 470, 470, 559, 559, 591, 591, 663, 663, 752, 752], "q = (1, 0, 0)": [56, 60, 63, 77, 107, 109, 122, 133, 134, 145, 151, 165, 171, 203, 205, 211, 230, 234, 235, 261, 273, 277, 293, 295, 320, 332, 360, 371, 396, 418, 478, 508, 540, 543, 555, 571, 598, 623, 652, 656, 694, 698], "q = (1/2, 1/2, 1/2)": [70, 79, 82, 103, 105, 110, 124, 132, 133, 146, 159, 165, 177, 179, 194, 201, 237, 244, 244, 249, 295, 296, 298, 311, 314, 317, 386, 400, 415, 441, 443, 454, 460, 471, 559, 573, 610, 616, 674, 681, 727, 730]}, "dispersion_cm-1": {"(ζ, 0, 0)": {"ζ = 0": [0, 0, 0, 28, 55, 62, 85, 94, 121, 144, 148, 166, 175, 210, 212, 223, 228, 231, 249, 276, 295, 304, 312, 317, 320, 331, 355, 370, 381, 412, 442, 467, 476, 542, 555, 561, 599, 625, 659, 695, 697, 784], "ζ = 1/2*": [26, 52, 54, 66, 94, 104, 106, 120, 127, 130, 157, 164, 192, 197, 197, 216, 219, 234, 246, 263, 276, 291, 296, 301, 316, 331, 356, 372, 404, 444, 454, 477, 492, 523, 556, 574, 615, 638, 644, 685, 697, 735], "ζ = 1": [56, 60, 63, 77, 107, 109, 122, 133, 134, 145, 151, 165, 171, 203, 205, 211, 230, 234, 235, 261, 273, 277, 293, 295, 320, 332, 360, 371, 396, 418, 478, 508, 540, 543, 555, 571, 598, 623, 652, 656, 694, 698]}, "(0, ζ, 0)": {"ζ = 0": [0, 0, 0, 28, 55, 62, 85, 94, 144, 148, 166, 171, 205, 212, 222, 227, 231, 234, 249, 269, 276, 295, 305, 313, 320, 331, 355, 370, 381, 418, 442, 454, 476, 542, 554, 594, 625, 649, 651, 695, 697, 706], "ζ = 1/2*": [53, 68, 71, 79, 83, 94, 109, 110, 146, 147, 165, 177, 198, 204, 210, 217, 223, 229, 234, 263, 267, 270, 303, 315, 328, 331, 353, 387, 388, 417, 422, 449, 483, 543, 597, 603, 604, 649, 650, 692, 692, 698], "ζ = 1": [56, 60, 63, 77, 107, 109, 122, 133, 134, 145, 151, 165, 171, 203, 205, 211, 230, 234, 235, 261, 273, 277, 293, 295, 320, 332, 360, 371, 396, 418, 478, 508, 540, 543, 555, 571, 598, 623, 652, 656, 694, 698]}, "(0, 0, ζ)": {"ζ = 0": [0, 0, 0, 28, 55, 62, 94, 121, 128, 144, 157, 166, 175, 210, 212, 223, 227, 231, 249, 274, 276, 295, 304, 320, 331, 337, 355, 381, 412, 427, 442, 461, 476, 542, 556, 561, 599, 625, 659, 663, 695, 775], "ζ = 1/4*": [25, 44, 50, 62, 76, 77, 99, 116, 122, 143, 150, 164, 180, 181, 199, 214, 235, 241, 268, 280, 287, 299, 305, 317, 322, 334, 360, 384, 414, 434, 441, 461, 475, 523, 557, 561, 584, 613, 657, 665, 721, 770], "ζ = 1/2": [42, 42, 80, 80, 96, 96, 103, 103, 138, 138, 140, 140, 167, 167, 207, 207, 244, 244, 288, 288, 301, 301, 309, 309, 319, 319, 375, 375, 427, 427, 466, 466, 470, 470, 559, 559, 591, 591, 663, 663, 752, 752]}}, "density_of_states": {"bin_width_cm-1": 40, "percent_of_modes": [1, 6, 9, 10, 8, 8, 7, 9, 5, 4, 5, 6, 2, 2, 5, 3, 4, 4, 2, 0], "percent_imaginary": 0.1}, "mean_frequency_cm-1": null, "zero_point_energy_meV_per_atom": null, "vibrational_entropy_J_per_K_mol_atoms": null, "isochoric_heat_capacity_J_per_K_mol_atoms": null}, "structure": {"cell": {"a": 8.154, "b": 6.136, "c": 7.081, "beta": 115.64}, "sites": [["Zn", "4e", 0, 0.5063, 0.25], ["Al", "4a", 0, 0, 0], ["F", "4e", 0, 0.9592, 0.25], ["F", "8f", 0.0154, 0.2931, 0.4834], ["F", "8f", 0.2423, 0.0264, 0.1237]], "relaxed_in": "r²SCAN", "starting_structure": "a calculated one from the Alexandria database"}, "ground_state": {"method": "r²SCAN", "program": "our DFT code", "energy_above_hull_meV_per_atom": 43, "magnetic_order": "none"}, "notes_on_the_results": {"notes": ["For the interpolation, each force constant, apart from the dipoles' part, which is summed by Ewald's method, is shared among its pair's periodic images, with weights that fall as the seventh power of their distance, and the shares are then adjusted to meet Born and Huang's conditions of rotational invariance and zero stress. That leaves the modes at the superlattice's own wavevectors as they were calculated.", "There are imaginary modes at 1 of the 6 wavevectors that were calculated. The lowest calculated mode is 33i cm⁻¹ at q = (1/2, 1/2, 0). It has 99% of its kinetic energy on F. F moves furthest. So the crystal would distort at 0 K, unless zero-point motion prevents it. Heat can make such a structure stable, which harmonic phonons can't show.", "The sums over the modes don't count as values, since they need every mode to be real. With every imaginary mode, which is 0.1% of all, taken as a real one of the same size, the sums over the zone give a mean frequency of 322 cm⁻¹, a zero-point energy of 59.9 meV per atom, and at 298 K an entropy of 22.6 and a heat capacity of 19.8 J/(K·mol of atoms). The lowest gap in the spectrum runs from 341 to 348 cm⁻¹.", "The dispersion's lines are in the reciprocal axes of the conventional cell, and run from Γ up to the wave that doubles the primitive cell. A point with * is interpolated, which is least sure for the lowest branches, and can make a real mode imaginary, or an imaginary one real. At ζ = 0 the longitudinal modes have their shift for that direction."]}, "run_times": {"this_property": ["Our DFT code, r²SCAN single point, 27 runs (14 atoms, 72 k-points): 17 to 25 s each on 4 vCPUs (Intel Xeon), summing to 10 min.", "Our DFT code, r²SCAN single point, 81 runs (28 atoms, 36 k-points): 6 to 22 s each on 16 vCPUs, summing to 17 min.", "Our DFT code, r²SCAN DFPT permittivity and Born charges with their ground state (14 atoms, 60 k-points, further k-points of its own for the field's response): 13 s on 16 vCPUs (Intel Xeon).", "phonopy, phonon spectrum and thermal properties from given force constants (14 atoms): 5 s on 4 vCPUs (AMD EPYC).", "phonopy, phonon spectrum and thermal properties from given force constants (14 atoms): 35 s on 1 vCPU (Intel Xeon).", "phonopy, phonon density of states from given force constants (14 atoms): 12 s on 1 vCPU (Intel Xeon).", "phonopy, phonon dispersion from given force constants (14 atoms): 1 s on 1 vCPU (Intel Xeon).", "Together these used 5.2 vCPU-hours."]}}